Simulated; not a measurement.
{"reaction": "[Ga(H₂O)₆]³⁺ + CO₃²⁻ ⇌ [Ga(HCO₃)(OH)(H₂O)₄]⁺ + H₂O", "what": "Binding of CO₃²⁻, to give Ga(III) with 1 × carbonate, at a net charge of +1", "ligand": {"name": "carbonate", "as_a_neutral_molecule": "H₂CO₃", "SMILES_without_its_movable_protons,_and_with_its_donors_numbered": "[O-:1]C([O-:2])=[O:3]"}, "about": "An equilibrium in water at 25 °C and infinite dilution, of the sort that decides what wet etches, cleans and polishes dissolve and keep in solution. A complex here has one central atom, and is given in its lowest form found, with whatever number of bound waters that has. Ions and ligands are crossed to fill series, so many of these species would really precipitate, polymerise or react further, or form too slowly to be seen, and none of that is considered.", "series": ["Binding of CO₃²⁻, to give M(III) with 1 × carbonate, at a net charge of +1", "Binding of L, with a charge of −2, to give Ga(III) with 1 × L, at a net charge of +1", "Binding of CO₃²⁻, to give Ga(III) with n × carbonate, at a net charge of +3 − 2n"], "method": {"solvent": "There are two models of the water, both inside a continuum. The fuller one gives each solute 12 explicit outer waters, beyond any that are bound to its centre. The other has no outer waters. The continuum has no hydrogen bonds, and hydrates small or highly charged ions too weakly, so without outer waters a reaction that neutralises charge is often too favourable by many powers of ten.", "structures": "The learned potential OrbMol-v2, with a cheap continuum and corrections from DFT, searched the number of bound waters, the donors, the protons' places, the shape and the conformation. The lowest forms were then relaxed in B3LYP-D4 by PySCF, in C-PCM water with SMD's radii, with def2-SVP on H to F, def2-TZVP on heavier atoms (less the main groups' f functions), and diffuse functions on N, chalcogens and halogens. They were ranked by their free energy in ωB97M-V, the main method, less 8 kJ/mol for each bound water, which is our estimate of its gain from outer waters. The lowest was given outer waters, as were any close second and any likely form with one or two more bound waters, which may last only among outer ones. The lowest of those was then taken, by that method and the potential's vibrations, or by DFT's own where those were in doubt. It's used in every method. The model with no outer waters uses the form from which that cluster was begun, which needn't be its own lowest. Except under its clusters, a species is described below as it is with no outer waters.", "outer_waters": "The learned potential searched about 250 arrangements of the outer waters on that form, and B3LYP-D4 relaxed the whole of the likeliest cluster in which the solute keeps its protons and ligands. Its vibrations are from one-sided differences of DFT's forces, less the potential's estimate of their anharmonic error. A solute X has the chemical potential of X(H₂O)₁₂, less that of (H₂O)₁₂ at a twelfth of the liquid's concentration. One minimum so stands for the liquid's many arrangements. Bound waters may come off as it relaxes, which leaves more than 12 outer ones, and those further ones are subtracted at water's own chemical potential. The solute's conformation isn't searched again among the waters, so it may keep an inner hydrogen bond that they would really open. A free ligand, or an ion with only water's ligands, usually has the mean of two or three independent searches. Any CCSD(T) value with outer waters is ωB97M-V's, plus what CCSD(T) changes in the reaction without them, in which each proton is for this counted as H₃O⁺ less H₂O. There is none if a species has another form among the waters.", "free_energies": "All methods share the terms for nuclear motion: a rigid rotor with B3LYP-D4's unscaled harmonic vibrations, from differences of its forces, with Grimme's free-rotor entropy for modes under about 100 cm⁻¹. Small imaginary wavenumbers, which waters' nearly free turns often give, count as real. The terms include the spin's multiplicity and the symmetry number, which for a complex and its clusters is that of its donors on the nearest ideal polyhedron, halved if it's chiral and its ligand isn't. A linear complex has the whole molecule's, if that is larger. Other forms, conformers and orbital degeneracy aren't counted. Solutes are at 1 mol/L, and water is the pure liquid.", "energies": "Final energies are single points by PySCF, in the def2-TZVPD basis with density fitting, in SMD's continuum of water at 25 °C, with SMD18's radii for Br and I and at least 2 Å for each metal. Elements past Kr have def2's scalar-relativistic core potentials, and there is no other relativity, no spin–orbit coupling and no counterpoise correction. The second continuum is C-PCM, with 1.2 times the van der Waals radii (1.32 Å for H, and at least 2.4 Å for metals) and no surface tensions. The values in a vacuum are on the same structures. There most ions with two or more negative charges don't bind their last electrons, which only the basis holds in. CCSD(T) is a composite estimate of its basis limit in a vacuum, with ωB97M-V's solvation energy added: Hartree–Fock in quadruple zeta, MP2's correlation extrapolated from triple and quadruple zeta (both by PySCF), and Psi4's DLPNO-CCSD(T) less its local MP2 in triple zeta, with its normal cut-offs, but for a tight one on pairs and looser ones on triples. The bases are jun-cc-pV(n+d)Z for H, B to F and Al to Cl, cc-pwCVnZ for the d block, and aug-cc-pwCVnZ less its highest diffuse shell for the heavier p block, with core potentials from Cu on. The d block's outer cores and the heavier p block's d shells are correlated, and other cores are frozen. On 14 small reactions of ours, the local approximation was 0.014 eV (0.6% of their mean size) from canonical CCSD(T) on average, and at most 0.04 eV (3%), and bound every complex a little too weakly.", "water": "With outer waters, a water molecule's chemical potential is the step from (H₂O)₁₂ to (H₂O)₁₃, by the means of about 16 searches of each. Without them, it's that of one molecule in the continuum, at 55.34 mol/L.", "properties": "Charges, spins and Wiberg's bond orders are of ωB97M-V's orbitals in SMD, in intrinsic atomic orbitals that are built on the free atoms' Hartree–Fock orbitals. The frontier levels are that calculation's too, where the lowest empty one is often a diffuse state, and the dipole is about the centre of mass.", "tests": "Of 464 species that were searched again with twice the starts, 13 came out over 14 kJ/mol lower with outer waters, which is 2.5 powers of ten in a constant, and 13 as much higher. The largest fall was 25 kJ/mol. Of 925 searches of outer waters on ions that had several, 1 ended over 25 kJ/mol above their middle one, or the lower of two. Such a stray is left out, but wouldn't be noticed in a complex with a ligand, which nearly always has only one. In 189 reactions with no outer waters, ωB97M-V/def2-QZVPPD was 2.9 kJ/mol from the main method on average (4.2% of their free energies' mean size). In 189 reactions with no outer waters, ωB97M-V by Psi4 was 0.9 kJ/mol from the main method on average (1.3% of their free energies' mean size).", "runs": "The runs below include those on rival forms, whose warnings needn't apply to the forms that are used."}, "results": [{"model": "with 12 outer waters", "equation": "[Ga(H₂O)₆]³⁺ + CO₃²⁻ ⇌ [Ga(HCO₃)(OH)(H₂O)₄]⁺ + H₂O", "known_error": "Against 553 binding constants that were measured, or follow from measured constants, ωB97M-V's values with 12 outer waters were 2.5 powers of ten off on average (50% of their mean size), with a mean error of +1.8. The other methods' average misses were: PBE0-D3(BJ) 3.3, r²SCAN-D4 2.9, CCSD(T) 2.5 (on 131). Between like-charged cases that differ only in the ion or the ligand, the 2741 changes were off by 67% of their measured mean size, and 92% of the 1754 of a power of ten or more had the right sign. Within one oxidation state, the 2708 changes were off by 67% of their measured mean size, and 92% of the 1736 of a power of ten or more had the right sign. The check of ωB97M-V, whose marks were 2 powers of ten, 50% and 85%, was missed. For the 172 with a ligand that we class, like this one, as binding by two donors, the mean error was +2.3, with a standard deviation of 1.8. For the 22 with this case's charges, the mean error was +1.6, with a standard deviation of 1.7. For the 7 with this ion, the mean error was +3.3, with a standard deviation of 3.2. For the 5 with this ligand, the mean error was +3.2, with a standard deviation of 1.6.", "scatter": "Independent searches of one solute's outer waters scatter by about 6 kJ/mol, which here is a standard deviation of about 1.3 in the value.", "log₁₀ K of binding": {"ωB97M-V": 10.4, "PBE0-D3(BJ)": 11.2, "r²SCAN-D4": 10.7, "CCSD(T)": 12.9}, "agreement": "The 4 methods agree in sign, and span 2.5, or 24% of ωB97M-V's value. They share the structures and the model of the water, whose errors aren't in that spread."}, {"model": "with no outer waters", "equation": "[Ga(H₂O)₆]³⁺ + CO₃²⁻ ⇌ [Ga(HCO₃)(OH)(H₂O)₄]⁺ + H₂O", "known_error": "Against 553 binding constants that were measured, or follow from measured constants, ωB97M-V's values with no outer waters were 9.3 powers of ten off on average (185% of their mean size), with a mean error of +9.3. The other methods' average misses were: PBE0-D3(BJ) 10.0, r²SCAN-D4 10.1, LC-ωPBE-D3(BJ) 10.4, CCSD(T) 9.1 (on 188). Between like-charged cases that differ only in the ion or the ligand, the 2741 changes were off by 121% of their measured mean size, and 93% of the 1754 of a power of ten or more had the right sign. Within one oxidation state, the 2708 changes were off by 120% of their measured mean size, and 93% of the 1736 of a power of ten or more had the right sign. The check of ωB97M-V, whose marks were 2 powers of ten, 50% and 85%, was missed. For the 172 with a ligand that we class, like this one, as binding by two donors, the mean error was +9.8, with a standard deviation of 4.6. For the 22 with this case's charges, the mean error was +14.4, with a standard deviation of 6.3. For the 7 with this ion, the mean error was +16.2, with a standard deviation of 8.6. For the 5 with this ligand, the mean error was +12.5, with a standard deviation of 2.1.", "log₁₀ K of binding": {"ωB97M-V": 30.6, "PBE0-D3(BJ)": 31.0, "r²SCAN-D4": 32.0, "LC-ωPBE-D3(BJ)": 29.9, "CCSD(T)": 33.0}, "agreement": "The 5 methods agree in sign, and span 3.1, or 10% of ωB97M-V's value. They share the structures and the model of the water, whose errors aren't in that spread.", "in_another_continuum": {"ωB97M-V in C-PCM": 51.0}}], "free_energy's_parts_kJ_per_mol": {"ωB97M-V energy in a vacuum": -2835.9, "ωB97M-V SMD solvation": 2655.8, "B3LYP-D4 nuclear motion, with spin and symmetry": 5.5, "total with no outer waters": -174.5, "ωB97M-V change to the model with outer waters": 115.1, "total with 12 outer waters": -59.5}, "species": [{"species": "[Ga(H₂O)₆]³⁺", "spin": "singlet", "coordination_number": 6, "shape": "octahedral", "bonds_to_the_centre": [{"donor": "H₂O", "B3LYP-D4_lengths_Å": [1.991, 1.992, 1.993, 1.997, 1.997, 1.997], "ωB97M-V_bond_orders": [0.4, 0.4, 0.4, 0.41, 0.41, 0.41]}], "ωB97M-V_charges_e": {"Ga": 1.45, "H₂O, on average": 0.26}, "most_positive_proton": {"on": "O", "ωB97M-V_charge_e": 0.459, "B3LYP-D4_bond_length_Å": 0.974}, "ωB97M-V_levels_eV": {"highest filled": -13.334, "lowest empty": 0.024}, "ωB97M-V_dipole_D": 5.44, "ωB97M-V_SMD_solvation_energy_kJ_per_mol": -2002.0, "CCSD_T1_diagnostic": 0.0099, "B3LYP-D4_zero_point_energy_kJ_per_mol": 399.4, "symmetry_number": 24, "searched": {"relaxations by the learned potential": 264, "constitutions ranked by DFT": 7, "forms that DFT began to relax": 4}, "its_clusters_with_outer_waters": [{"hydrogen_bonds_given_to_the_outer_waters": 12, "hydrogen_bonds_taken_from_them": 1, "ωB97M-V_charge_on_them_e": 1.03, "B3LYP-D4_bonds_to_the_centre_Å": {"H₂O": [1.981, 1.985, 1.989, 1.994, 2.031, 2.034]}, "ωB97M-V_chemical_potential_less_that_with_no_outer_waters_kJ_per_mol": -91.6}, {"hydrogen_bonds_given_to_the_outer_waters": 12, "hydrogen_bonds_taken_from_them": 2, "ωB97M-V_charge_on_them_e": 1.04, "B3LYP-D4_bonds_to_the_centre_Å": {"H₂O": [1.981, 1.982, 1.991, 1.997, 2.013, 2.026]}, "ωB97M-V_chemical_potential_less_that_with_no_outer_waters_kJ_per_mol": -92.7}, {"hydrogen_bonds_given_to_the_outer_waters": 12, "hydrogen_bonds_taken_from_them": 1, "ωB97M-V_charge_on_them_e": 1.04, "B3LYP-D4_bonds_to_the_centre_Å": {"H₂O": [1.988, 1.988, 1.991, 1.993, 2.008, 2.031]}, "ωB97M-V_chemical_potential_less_that_with_no_outer_waters_kJ_per_mol": -103.5}]}, {"species": "CO₃²⁻", "spin": "singlet", "ωB97M-V_most_negative_donor's_charge_e": -0.93, "ωB97M-V_levels_eV": {"highest filled": -8.103, "lowest empty": 1.216}, "ωB97M-V_dipole_D": 0.0, "ωB97M-V_SMD_solvation_energy_kJ_per_mol": -1076.3, "CCSD_T1_diagnostic": 0.0202, "B3LYP-D4_zero_point_energy_kJ_per_mol": 35.7, "symmetry_number": 6, "searched": {"relaxations by the learned potential": 132, "constitutions ranked by DFT": 1, "forms that DFT began to relax": 3}, "its_clusters_with_outer_waters": [{"hydrogen_bonds_given_to_the_outer_waters": 0, "hydrogen_bonds_taken_from_them": 8, "ωB97M-V_charge_on_them_e": -0.66, "ωB97M-V_chemical_potential_less_that_with_no_outer_waters_kJ_per_mol": -55.6}, {"hydrogen_bonds_given_to_the_outer_waters": 0, "hydrogen_bonds_taken_from_them": 8, "ωB97M-V_charge_on_them_e": -0.66, "ωB97M-V_chemical_potential_less_that_with_no_outer_waters_kJ_per_mol": -47.8}, {"hydrogen_bonds_given_to_the_outer_waters": 0, "hydrogen_bonds_taken_from_them": 7, "ωB97M-V_charge_on_them_e": -0.65, "ωB97M-V_chemical_potential_less_that_with_no_outer_waters_kJ_per_mol": -48.0}]}, {"species": "[Ga(HCO₃)(OH)(H₂O)₄]⁺", "spin": "singlet", "coordination_number": 6, "shape": "octahedral", "opposite_each_other": ["H₂O and H₂O", "H₂O and O of HCO₃", "H₂O and OH"], "bonds_to_the_centre": [{"donor": "O of HCO₃", "B3LYP-D4_lengths_Å": [1.977], "ωB97M-V_bond_orders": [0.44]}, {"donor": "OH", "B3LYP-D4_lengths_Å": [1.859], "ωB97M-V_bond_orders": [0.66]}, {"donor": "H₂O", "B3LYP-D4_lengths_Å": [2.022, 2.059, 2.076, 2.079], "ωB97M-V_bond_orders": [0.38, 0.35, 0.34, 0.34]}], "ωB97M-V_charges_e": {"Ga": 1.34, "HCO₃": -0.59, "H₂O, on average": 0.2, "OH": -0.56}, "the_ligands'_movable_protons_are_on": {"O": 1}, "most_positive_proton": {"on": "O", "ωB97M-V_charge_e": 0.448, "B3LYP-D4_bond_length_Å": 0.973}, "ωB97M-V_levels_eV": {"highest filled": -10.817, "lowest empty": 0.338}, "ωB97M-V_dipole_D": 12.7, "ωB97M-V_SMD_solvation_energy_kJ_per_mol": -391.6, "CCSD_T1_diagnostic": 0.0129, "B3LYP-D4_zero_point_energy_kJ_per_mol": 373.4, "symmetry_number": 1, "searched": {"relaxations by the learned potential": 176, "constitutions ranked by DFT": 18, "forms that DFT began to relax": 9}, "other_forms": [{"form": "[Ga(HCO₃)(OH)(H₂O)₃]⁺", "spin": "singlet", "shape": "octahedral", "donors": {"O of HCO₃": 2, "H₂O": 3, "OH": 1}, "the_ligands'_movable_protons_are_on": {"O": 1}, "free_energy_above_it_with_no_outer_waters_kJ_per_mol": {"ωB97M-V": 6.6, "PBE0-D3(BJ)": 8.6, "r²SCAN-D4": 11.5, "LC-ωPBE-D3(BJ)": 5.1}}, {"form": "[Ga(CO₃)(H₂O)₄]⁺", "spin": "singlet", "shape": "octahedral", "donors": {"O of CO₃": 2, "H₂O": 4}, "free_energy_above_it_with_no_outer_waters_kJ_per_mol": {"ωB97M-V": 12.0, "PBE0-D3(BJ)": 13.1, "r²SCAN-D4": 16.9, "LC-ωPBE-D3(BJ)": 8.3}}], "B3LYP-D4_harmonic_wavenumbers_cm⁻¹": "32 63 80 98 100 129 137 148 175 180 185 199 207 212 235 245 272 305 337 380 403 450 470 476 494 513 582 640 676 686 702 712 738 813 822 1002 1086 1202 1411 1573 1577 1580 1588 1640 2973 3724 3725 3732 3738 3766 3798 3801 3803 3818", "B3LYP-D4_atoms_Å": "Ga 0.000 0.000 0.000; O -2.807 -1.699 0.149; C -2.864 -0.491 0.448; O -1.892 0.339 0.459; O -4.033 0.061 0.809; O -0.279 -1.985 -0.270; O 0.705 -0.178 1.711; O 0.163 2.043 -0.189; O -0.611 0.100 -1.985; O 1.900 -0.091 -0.832; H 0.172 -2.522 0.403; H 0.863 0.684 2.121; H 1.994 -0.525 -1.697; H -0.306 -0.626 -2.556; H -0.450 2.550 0.372; H -1.273 -2.106 -0.129; H 1.052 2.399 -0.015; H 2.548 -0.512 -0.240; H -0.376 0.924 -2.444; H -4.730 -0.619 0.792", "its_clusters_with_outer_waters": [{"hydrogen_bonds_given_to_the_outer_waters": 9, "hydrogen_bonds_taken_from_them": 5, "ωB97M-V_charge_on_them_e": 0.4, "B3LYP-D4_bonds_to_the_centre_Å": {"O of HCO₃": [1.994], "OH": [1.915], "H₂O": [2.01, 2.022, 2.039, 2.081]}, "ωB97M-V_chemical_potential_less_that_with_no_outer_waters_kJ_per_mol": -40.3}], "the_first_cluster's_B3LYP-D4_atoms_Å": "Ga 0.000 0.000 0.000; O -2.328 -2.360 0.056; C -2.694 -1.172 0.203; O -1.988 -0.141 -0.062; O -3.915 -0.886 0.662; O 0.214 -1.943 -0.466; O 0.132 -0.324 1.882; O -0.327 1.986 0.201; O 0.027 0.295 -2.017; O 2.056 0.280 -0.154; H 0.912 -2.443 0.053; H -0.243 0.428 2.375; H 2.404 -0.163 -0.978; H 0.777 -0.216 -2.402; H -0.690 2.180 1.113; H -0.677 -2.350 -0.287; H 0.481 2.539 0.067; H 2.526 -0.104 0.631; H 0.172 1.239 -2.323; H -4.409 -1.705 0.996; O 2.474 -0.921 -2.491; H 3.127 -0.606 -3.133; H 2.688 -1.877 -2.315; O -5.167 -2.932 1.716; H -5.702 -2.633 2.468; H -4.380 -3.387 2.108; O 2.162 -3.205 0.816; H 1.736 -3.817 1.470; H 2.523 -2.467 1.356; O -0.676 -2.428 3.335; H -0.613 -2.112 4.248; H -0.401 -1.654 2.762; O -1.315 2.096 2.648; H -2.279 1.858 2.608; H -1.252 2.881 3.212; O 2.692 -0.875 2.172; H 1.726 -0.634 2.290; H 3.180 -0.513 2.925; O 2.954 -3.493 -1.801; H 3.880 -3.770 -1.870; H 2.756 -3.479 -0.835; O 0.596 2.750 -2.865; H 1.159 3.044 -2.115; H -0.160 3.357 -2.868; O 0.808 -4.641 2.679; H 1.354 -4.909 3.434; H 0.283 -3.866 3.000; O -2.713 -4.008 2.233; H -2.097 -3.496 2.800; H -2.569 -3.584 1.358; O -3.919 1.362 2.403; H -3.958 0.577 1.816; H -4.327 1.073 3.233; O 2.054 3.040 -0.526; H 2.394 2.136 -0.357; H 2.656 3.657 -0.082"}], "run_times": ["a search by a learned potential (OrbMol-v2, with a cheap continuum), with single points by B3LYP-D4 in C-PCM water in PySCF, 3 runs (3 to 22 atoms): 18 to 231 s each on 8 vCPUs (AMD EPYC).", "relaxation of the likeliest forms by B3LYP-D4 in C-PCM water, in PySCF, 3 runs (17 to 20 atoms): 140 to 697 s each on 8 vCPUs (AMD EPYC).", "a search by a learned potential (OrbMol-v2, with a cheap continuum), with single points and forces by B3LYP-D4 in C-PCM water in PySCF, 2 runs (20 to 22 atoms): 124 to 523 s each on 8 vCPUs (AMD EPYC, Intel Xeon).", "relaxation of the likeliest forms by B3LYP-D4 in C-PCM water, in PySCF, 2 runs (3 to 4 atoms): 17 to 41 s each on 4 vCPUs (AMD EPYC, Intel Xeon).", "vibrations by B3LYP-D4 in C-PCM water, in PySCF, 2 runs (3 to 4 atoms): 5 to 15 s each on 4 vCPUs (AMD EPYC, Intel Xeon).", "def2-TZVPD single points in PySCF, in four functionals in SMD water, and in ωB97M-V also in C-PCM and a vacuum, 10 runs (3 to 20 atoms): 11 to 558 s each on 4 vCPUs (AMD EPYC, Intel Xeon).", "vibrations by B3LYP-D4 in C-PCM water, in PySCF, 5 runs (17 to 20 atoms): 227 to 373 s each on 16 vCPUs (AMD EPYC, Intel Xeon).", "a search of outer waters by a learned potential (OrbMol-v2, with a cheap continuum), 7 runs (40 to 56 atoms): 610 to 1,122 s each on 32 vCPUs (AMD EPYC, Intel Xeon).", "relaxation with outer waters by B3LYP-D4 in C-PCM water, in PySCF, 7 runs (40 to 56 atoms): 580 to 1,029 s each on 16 vCPUs (AMD EPYC, Intel Xeon).", "vibrations with outer waters by B3LYP-D4 in C-PCM water, in PySCF, 12 runs (40 to 56 atoms): 899 to 2,632 s each on 32 vCPUs (AMD EPYC, Intel Xeon).", "def2-TZVPD single points in PySCF, in three functionals in SMD water, 3 runs (55 atoms): 912 to 1,044 s each on 16 vCPUs (AMD EPYC).", "def2-TZVPD single points in PySCF, in three functionals in SMD water, 3 runs (40 atoms): 715 to 918 s each on 8 vCPUs (AMD EPYC, Intel Xeon).", "def2-TZVPD single points in PySCF, in three functionals in SMD water (56 atoms): 793 s on 32 vCPUs (AMD EPYC)."]}